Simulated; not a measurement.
{"formula": "BaSO4", "space_group": "Pnma", "property": "the electronic and static permittivities, Born charges and optical vibrations at Γ", "method": {"name": "the dielectric response, starting from the crystal as relaxed in r²SCAN+D3", "program": "our DFT code", "run_in": "r²SCAN+D3", "as_run": ["Our DFT code calculated the response to a field and the vibrations at Γ by perturbation theory in r²SCAN+D3, for the relaxed crystal."], "by_quantity": ["birefringence: r²SCAN+D3, of the electrons alone, at long wavelengths; in size", "refractive index: r²SCAN+D3, of the electrons alone, at long wavelengths"], "in_general": "Perturbation theory gives the electronic permittivity and, except in most magnets, the Born charges. Where it can't take the ground state's functional, another stands in. Harmonic vibrations give the ions' part. Against measurements, r²SCAN's electronic permittivity was typically 5% off (HSE06's 2%), at worst 31% high or 66% low, and the top frequency 3%. Across 120 crystals, r²SCAN's static permittivity was typically 4% off below 20, and 21% above. Our DFT code gives the electrons' response and force constants. A repeat uses VASP. Our own scripts take slopes where runs give only forces or Berry phases, impose symmetry and sum rules, find the modes, and apply Gonze and Lee's formulas."}, "notes": ["Our DFT code calculated the response to a field and the vibrations at Γ by perturbation theory in r²SCAN+D3, for the relaxed crystal."], "values": {"electronic_permittivity": 2.75, "static_permittivity": 10.3, "refractive_index": 1.659, "birefringence": 0.015, "lowest_optical_vibration_at_Γ_in_cm⁻¹": 52, "highest_vibration_at_Γ_without_the_longitudinal_shift_in_cm⁻¹": 1227, "highest_vibration_at_Γ_with_the_longitudinal_shift_in_cm⁻¹": 1240}, "structure": {"cell": {"a": 8.869, "b": 5.42, "c": 7.141}, "sites": [["Ba", "4c", 0.1841, 0.25, 0.1582], ["S", "4c", 0.0642, 0.25, 0.6908], ["O", "4c", 0.187, 0.25, 0.5507], ["O", "4c", 0.4141, 0.25, 0.8956], ["O", "8d", 0.081, 0.028, 0.8123]], "relaxed_in": "r²SCAN+D3", "starting_structure": "a measured one from the Crystallography Open Database"}, "notes_on_the_results": {"notes": ["Electronic permittivity ε∞, with the ions held: 2.78 along a, 2.74 along b and 2.73 along c, with a mean of 2.75. Well below the gap and above the vibrations, the mean gives a refractive index of 1.659, and the birefringence is 0.015.", "Born charges in e, as means over directions: Ba +2.78, S +3.50, O1 −1.54 (principal values −2.29, −1.23 and −1.12), O2 −1.50 (principal values −2.45, −1.06 and −0.99), O3 −1.62 (principal values −2.30, −1.32 and −1.25).", "Static permittivity, with the ions free and the cell held: 8.26 along a, 14.4 along b and 8.26 along c, with a mean of 10.3. Of the 7.55 that the ions add to the mean, 3.19 comes from the vibration at 70 cm⁻¹ (kinetic energy 65% O, 25% Ba and 10% S), 0.78 from that at 109 cm⁻¹ (54% Ba and 38% O) and 0.73 from that at 86 cm⁻¹ (60% O and 37% Ba). The polar vibrations' mean frequency, weighted by what each adds and taken over inverse squares, is 91 cm⁻¹.", "Optical vibrations at Γ, without the longitudinal shift, run from 52 to 1227 cm⁻¹, and number 69. The lowest one's kinetic energy is 52% Ba and 40% O, and the highest one's 55% O and 45% S. With the field that a long polar wave brings, the highest frequency in any direction is 1240 cm⁻¹."]}, "run_times": {"this_calculation": ["Our DFT code, r²SCAN+D3 DFPT Γ-point phonons, permittivity and Born charges with their ground state (24 atoms, 36 k-points): 3.4 min on 16 vCPUs (AMD EPYC)."]}}